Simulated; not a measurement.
{"series": "Ions by the loss of X from NClX, in the gas", "what_changes": "the ligand X", "about": "These values are gathered from the members' own records, and the series may have further members that aren't given here. A pair of members is compared in the methods that have both. The methods disagree on it if two put it in opposite orders, each by more than any stated margin, and it's otherwise too close to tell if one is within that margin. Signs are counted likewise. A percentage is null where the mean size is within the margin. Agreement between methods doesn't show that they're right.", "quantities": [{"quantity": "the threshold at 0 K of dissociative attachment, with the electron on what is lost, in eV", "methods_and_checks": ["A threshold is the least energy that an electron has to bring for the parts at rest, with no barrier or resonance calculated, and a negative one means that the step gives out energy. Single points in PySCF, in a triple-zeta basis with diffuse functions (quadruple zeta for CCSD(T)), on ωB97X-D3(BJ) structures, with a shared spin–orbit shift and, unless the value is vertical, zero-point energy. A member may never have been made. Each ion has the lowest form that any start reached. Other isomers weren't searched for, and may lie lower. Thresholds of attachment aren't checked against measurements."], "members": [{"member": "e⁻ + NHCl → NCl + H⁻ (X = H)", "ωB97M-V": 2.55, "PBE0-D3(BJ)": 2.63, "r²SCAN-D4": 2.5, "B2GP-PLYP-D3(BJ)": 2.71, "CCSD(T)": 2.57}, {"member": "e⁻ + NCl2 → NCl + Cl⁻ (X = Cl)", "ωB97M-V": -1.63, "PBE0-D3(BJ)": -1.53, "r²SCAN-D4": -1.58, "B2GP-PLYP-D3(BJ)": -1.68, "CCSD(T)": -1.64}, {"member": "e⁻ + NClBr → NCl + Br⁻ (X = Br)", "ωB97M-V": -1.87, "PBE0-D3(BJ)": -1.77, "r²SCAN-D4": -1.81, "B2GP-PLYP-D3(BJ)": -1.87, "CCSD(T)": -1.86}], "agreement": {"margin": 0.05, "all methods": {"on_each_member's_sign": {"agree": 3, "disagree": 0}, "on_each_pair's_order": {"agree": 3, "disagree": 0}}, "PBE0-D3(BJ) against ωB97M-V": {"on_each_member's_sign": {"agree": 3, "disagree": 0}, "on_each_pair's_order": {"agree": 3, "disagree": 0}, "mean_difference": 0.0933, "mean_absolute_difference_as_percent_of_the_mean_size": 4.6, "mean_absolute_difference_in_changes_between_members_as_percent_of_their_mean_size": 0.5}, "r²SCAN-D4 against ωB97M-V": {"on_each_member's_sign": {"agree": 3, "disagree": 0}, "on_each_pair's_order": {"agree": 3, "disagree": 0}, "mean_difference": 0.02, "mean_absolute_difference_as_percent_of_the_mean_size": 2.6, "mean_absolute_difference_in_changes_between_members_as_percent_of_their_mean_size": 2.5}, "B2GP-PLYP-D3(BJ) against ωB97M-V": {"on_each_member's_sign": {"agree": 3, "disagree": 0}, "on_each_pair's_order": {"agree": 3, "disagree": 0}, "mean_difference": 0.0367, "mean_absolute_difference_as_percent_of_the_mean_size": 3.5, "mean_absolute_difference_in_changes_between_members_as_percent_of_their_mean_size": 4.8}, "CCSD(T) against ωB97M-V": {"on_each_member's_sign": {"agree": 3, "disagree": 0}, "on_each_pair's_order": {"agree": 3, "disagree": 0}, "mean_difference": 0.00667, "mean_absolute_difference_as_percent_of_the_mean_size": 0.7, "mean_absolute_difference_in_changes_between_members_as_percent_of_their_mean_size": 0.7}}}, {"quantity": "the threshold at 0 K of dissociative ionisation, in eV", "methods_and_checks": ["A threshold is the least energy that an electron has to bring for the parts at rest, with no barrier or resonance calculated, and a negative one means that the step gives out energy. Single points in PySCF, in a triple-zeta basis with diffuse functions (quadruple zeta for CCSD(T)), on ωB97X-D3(BJ) structures, with a shared spin–orbit shift and, unless the value is vertical, zero-point energy. A member may never have been made. Each ion has the lowest form that any start reached. Other isomers weren't searched for, and may lie lower. The check that follows covers only the members that are marked as within it. On 16 measured thresholds of dissociative ionisation (of halomethanes, three hydrides and three carbonyls), ωB97M-V is off by a mean of 0.25 eV (2.1%), which passes the limit of 3% that was set beforehand, as do its trends."], "members": [{"member": "e⁻ + NHCl → NCl⁺ + H + 2 e⁻ (X = H)", "ωB97M-V": 14.12, "PBE0-D3(BJ)": 14.22, "r²SCAN-D4": 14.21, "B2GP-PLYP-D3(BJ)": 14.07, "CCSD(T)": 14.05}, {"member": "e⁻ + NCl2 → NCl⁺ + Cl + 2 e⁻ (X = Cl)", "ωB97M-V": 12.77, "PBE0-D3(BJ)": 13.0, "r²SCAN-D4": 13.01, "B2GP-PLYP-D3(BJ)": 12.68, "CCSD(T)": 12.65}, {"member": "e⁻ + NClBr → NCl⁺ + Br + 2 e⁻ (X = Br)", "ωB97M-V": 12.18, "PBE0-D3(BJ)": 12.49, "r²SCAN-D4": 12.55, "B2GP-PLYP-D3(BJ)": 12.22, "CCSD(T)": 12.17}], "agreement": {"margin": 0.05, "all methods": {"on_each_member's_sign": {"agree": 3, "disagree": 0}, "on_each_pair's_order": {"agree": 3, "disagree": 0}}, "PBE0-D3(BJ) against ωB97M-V": {"on_each_member's_sign": {"agree": 3, "disagree": 0}, "on_each_pair's_order": {"agree": 3, "disagree": 0}, "mean_difference": 0.213, "mean_absolute_difference_as_percent_of_the_mean_size": 1.6, "mean_absolute_difference_in_changes_between_members_as_percent_of_their_mean_size": 10.8}, "r²SCAN-D4 against ωB97M-V": {"on_each_member's_sign": {"agree": 3, "disagree": 0}, "on_each_pair's_order": {"agree": 3, "disagree": 0}, "mean_difference": 0.233, "mean_absolute_difference_as_percent_of_the_mean_size": 1.8, "mean_absolute_difference_in_changes_between_members_as_percent_of_their_mean_size": 14.4}, "B2GP-PLYP-D3(BJ) against ωB97M-V": {"on_each_member's_sign": {"agree": 3, "disagree": 0}, "on_each_pair's_order": {"agree": 3, "disagree": 0}, "mean_difference": -0.0333, "mean_absolute_difference_as_percent_of_the_mean_size": 0.5, "mean_absolute_difference_in_changes_between_members_as_percent_of_their_mean_size": 6.7}, "CCSD(T) against ωB97M-V": {"on_each_member's_sign": {"agree": 3, "disagree": 0}, "on_each_pair's_order": {"agree": 3, "disagree": 0}, "mean_difference": -0.0667, "mean_absolute_difference_as_percent_of_the_mean_size": 0.5, "mean_absolute_difference_in_changes_between_members_as_percent_of_their_mean_size": 5.7}}}, {"quantity": "the threshold at 0 K of dissociative attachment, with the electron on what remains, in eV", "methods_and_checks": ["A threshold is the least energy that an electron has to bring for the parts at rest, with no barrier or resonance calculated, and a negative one means that the step gives out energy. Single points in PySCF, in a triple-zeta basis with diffuse functions (quadruple zeta for CCSD(T)), on ωB97X-D3(BJ) structures, with a shared spin–orbit shift and, unless the value is vertical, zero-point energy. A member may never have been made. Each ion has the lowest form that any start reached. Other isomers weren't searched for, and may lie lower. Thresholds of attachment aren't checked against measurements."], "members": [{"member": "e⁻ + NHCl → NCl⁻ + H (X = H)", "note": "In ωB97M-V the form found of NCl⁻ lies 0.07 eV above N and Cl⁻, so it's at best metastable, and a loose complex of those would be lower.", "ωB97M-V": 2.63, "PBE0-D3(BJ)": 2.64, "r²SCAN-D4": 2.63, "B2GP-PLYP-D3(BJ)": 2.59, "CCSD(T)": 2.63}, {"member": "e⁻ + NCl2 → NCl⁻ + Cl (X = Cl)", "note": "In ωB97M-V the form found of NCl⁻ lies 0.07 eV above N and Cl⁻, so it's at best metastable, and a loose complex of those would be lower.", "ωB97M-V": 1.28, "PBE0-D3(BJ)": 1.42, "r²SCAN-D4": 1.44, "B2GP-PLYP-D3(BJ)": 1.2, "CCSD(T)": 1.22}, {"member": "e⁻ + NClBr → NCl⁻ + Br (X = Br)", "note": "In ωB97M-V the form found of NCl⁻ lies 0.07 eV above N and Cl⁻, so it's at best metastable, and a loose complex of those would be lower.", "ωB97M-V": 0.68, "PBE0-D3(BJ)": 0.91, "r²SCAN-D4": 0.97, "B2GP-PLYP-D3(BJ)": 0.74, "CCSD(T)": 0.74}], "agreement": {"margin": 0.05, "all methods": {"on_each_member's_sign": {"agree": 3, "disagree": 0}, "on_each_pair's_order": {"agree": 3, "disagree": 0}}, "PBE0-D3(BJ) against ωB97M-V": {"on_each_member's_sign": {"agree": 3, "disagree": 0}, "on_each_pair's_order": {"agree": 3, "disagree": 0}, "mean_difference": 0.127, "mean_absolute_difference_as_percent_of_the_mean_size": 8.3, "mean_absolute_difference_in_changes_between_members_as_percent_of_their_mean_size": 11.3}, "r²SCAN-D4 against ωB97M-V": {"on_each_member's_sign": {"agree": 3, "disagree": 0}, "on_each_pair's_order": {"agree": 3, "disagree": 0}, "mean_difference": 0.15, "mean_absolute_difference_as_percent_of_the_mean_size": 9.8, "mean_absolute_difference_in_changes_between_members_as_percent_of_their_mean_size": 14.9}, "B2GP-PLYP-D3(BJ) against ωB97M-V": {"on_each_member's_sign": {"agree": 3, "disagree": 0}, "on_each_pair's_order": {"agree": 3, "disagree": 0}, "mean_difference": -0.02, "mean_absolute_difference_as_percent_of_the_mean_size": 3.9, "mean_absolute_difference_in_changes_between_members_as_percent_of_their_mean_size": 7.2}, "CCSD(T) against ωB97M-V": {"on_each_member's_sign": {"agree": 3, "disagree": 0}, "on_each_pair's_order": {"agree": 3, "disagree": 0}, "mean_difference": 0.0, "mean_absolute_difference_as_percent_of_the_mean_size": 2.6, "mean_absolute_difference_in_changes_between_members_as_percent_of_their_mean_size": 6.2}}}]}